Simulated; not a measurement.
{"formula": "Co5IrTe12", "space_group": "C2/m", "property": "relaxed structure and formation energy", "method": {"name": "r²SCAN+rVV10", "program": "dft", "known_error": "On layered crystals in our tests, it missed measured formation enthalpies by 0.08 eV per atom and volumes by 1.9% on average. Its competing phases and elements may have used any of our builds. Put on one zero, their energies agreed within 0.13 meV per atom in nine of ten, but about one magnetic run in fifty ended in another state."}, "notes": ["A learned potential took the relaxation's first steps, and DFT finished it. No distortion of lower symmetry was looked for, except any that an order of spins or orbitals brings, so the crystal may be unstable against one.", "The values with spin–orbit coupling rest on a further run, with no atom moved. All the others leave it out.", "The hull is built from a list of measured and predicted phases of these elements, in the same method. Most of those were relaxed by a learned potential and then loosely by DFT, which in a few left the potential's cell as it was.", "In our tests the cohesive energies of 22 transition metals missed by 0.4 eV per atom on average, and a compound carries its elements' errors in proportion.", "The states at the Fermi level are averaged over about 0.1 eV.", "A label such as Co1 counts that element's sites, in the structure's order.", "The formation energy is relative to ferromagnetic fcc Co (lower in r²SCAN+rVV10 than its usual form), fcc Ir and trigonal Te.", "Our list of phases has no other structure of this formula, so none was compared."], "structure": {"cell": {"a": 6.486, "b": 11.212, "c": 11.79, "beta": 100.58}, "sites": [["Co", "2a", 0, 0, 0], ["Co", "4g", 0, 0.3324, 0], ["Co", "4h", 0, 0.1668, 0.5], ["Ir", "2d", 0, 0.5, 0.5], ["Te", "4i", 0.1145, 0, 0.3804], ["Te", "4i", 0.2951, 0, 0.8853], ["Te", "8j", 0.1333, 0.3272, 0.3803], ["Te", "8j", 0.2059, 0.1664, 0.1155]], "relaxed_in": "r²SCAN+rVV10", "before_relaxation": {"source": "a calculated one from the Alexandria database", "space_group": "C2/m", "cell": {"a": 6.546, "b": 11.34, "c": 11.875, "beta": 100.4}, "sites": [["Co", "2a", 0, 0, 0], ["Co", "4g", 0, 0.332, 0], ["Co", "4h", 0, 0.1668, 0.5], ["Ir", "2d", 0, 0.5, 0.5], ["Te", "4i", 0.1142, 0, 0.3812], ["Te", "4i", 0.2966, 0, 0.8864], ["Te", "8j", 0.1345, 0.3267, 0.3811], ["Te", "8j", 0.2044, 0.1664, 0.1147]]}}, "values": {"formation_energy_eV_per_atom": -0.172, "energy_above_hull_meV_per_atom": 45, "cohesive_energy_eV_per_atom": 3.65, "band_gap_eV": 0.0, "states_at_fermi_level_per_eV_per_atom": 0.45, "unenhanced_sommerfeld_coefficient_mJ_per_K2_per_mol_of_atoms": 1.06, "density_g_per_cm3": 7.95, "volume_Å3_per_atom": 23.41, "magnetic_order": "none", "formation_energy_with_spin_orbit_eV_per_atom": -0.17, "band_gap_with_spin_orbit_eV": 0.0, "states_at_fermi_level_with_spin_orbit_per_eV_per_atom": 0.46, "dimensions_of_bonding": 2, "is_polar": false, "nearest_neighbours_Å": {"Co–Te": 2.53, "Ir–Te": 2.64}, "neighbours": {"Co1, Co2 and Co3": "6 Te at 2.53 to 2.54 Å [CoTe₆ octahedron, angles 85 to 95°]", "Ir": "6 Te at 2.64 Å [IrTe₆ octahedron, angles 85 to 95°]", "Te1 and Te3": "2 Co at 2.53 Å and 1 Ir at 2.64 Å", "Te2 and Te4": "3 Co at 2.54 Å"}, "shortest_distances_of_other_pairs_Å": {"Co–Co": 3.73, "Co–Ir": 3.74}, "lowest_mixture_of_other_formulas": [{"formula": "CoTe2", "space_group": "Pnnm", "share_of_atoms": 0.833, "formation_energy_eV_per_atom": -0.192, "structure_is_from": "the Materials Project"}, {"formula": "IrTe2", "space_group": "C2/m", "share_of_atoms": 0.167, "formation_energy_eV_per_atom": -0.341, "structure_is_from": "the Materials Project"}], "energy_above_that_mixture_meV_per_atom": 45}, "notes_on_the_results": {"notes": ["Through their 6 Te, Co1 and Co2 each share edges with 6 Co. Through its 6 Te, Co3 shares edges with 3 Co and 3 Ir. Through its 6 Te, Ir shares edges with 6 Co.", "The strongest bonds, judged by their lengths, form layers, and the shortest contact between those is Te–Te at 3.71 Å.", "No lower state came from starting with parallel or opposed spins."]}, "run_times": {"relaxation_and_ground_state": ["The learned potential PET-OMat, first guess at the structure, which DFT may not use (18 atoms): 8 s on 4 vCPUs (Intel Xeon).", "r²SCAN+rVV10 single point, 19 runs: from 8 s (18 atoms, 96 k-points, light settings) to 2.4 min (36 atoms, 48 k-points, spin-polarised, light settings) on 16 vCPUs, summing to 9.8 min.", "r²SCAN+rVV10 relaxation, 2 runs (18 atoms): 27 s (108 k-points, 6 steps) and 40 s (252 k-points, 4 steps) on 16 vCPUs (AMD EPYC).", "r²SCAN+rVV10 single point with band energies (18 atoms, 147 k-points, bands at 159 k-points): 37 s on 16 vCPUs (AMD EPYC).", "r²SCAN+rVV10 single point with density of states (18 atoms, 42 k-points, 336-point k-mesh for the density of states): 23 s on 16 vCPUs (AMD EPYC).", "r²SCAN+rVV10+SOC single point with density of states (18 atoms, 42 k-points, 336-point k-mesh for the density of states): 66 s on 16 vCPUs (Intel Xeon).", "Together these used 3.5 vCPU-hours."]}}